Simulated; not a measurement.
{"series": "cyclo[C(CH3)(SiCl)CHCHCHCH]* → (MeCp)* + SiCl* (MeCp is methylcyclopentadienyl, C6H7), on the clean faces of conductors", "what_changes": "the face", "about": "These values are gathered from the members' own records, and the series may have further members that aren't given here. A pair of members is compared in the methods that have both. The methods disagree on it if two put it in opposite orders, each by more than any stated margin, and it's otherwise too close to tell if one is within that margin. Signs are counted likewise. A percentage is null where the mean size is within the margin. Agreement between methods doesn't show that they're right.", "quantities": [{"quantity": "the reaction's energy, in eV", "methods_and_checks": ["Plane-wave PAW DFT. rev-vdW-DF2 made the structures and vibrations, from starts that learned potentials proposed, and r²SCAN+rVV10, optB88-vdW and RPBE are single points on those structures. optB88-vdW is close kin to rev-vdW-DF2, so their agreement shows little, and RPBE has no dispersion, so it binds large fragments too weakly. A star marks what is adsorbed. Each fragment is alone in its cell on a clean face, where a film that grows is crowded and rough. Energies are electronic, with no zero-point energy unless they say so. Against 9 binding energies of H, O and small molecules on Ru, Rh and Ir, derived from measurements, the mean absolute error was 0.33 eV (29% of the mean size) in rev-vdW-DF2, 0.49 (43%) in r²SCAN+rVV10, 0.33 (29%) in optB88-vdW and 0.29 (25%) in RPBE. In rev-vdW-DF2, all of them were too strong. RPBE's error is mostly that of NH₃ and two alkanes, which it binds too weakly or not at all. In rev-vdW-DF2, 7 differences between them of over 0.2 eV (0.61 on average) were 25% off, and 100% had the right sign. So rev-vdW-DF2 missed our pass mark (0.2 eV and 25%, with differences under 50% off and 85% right in sign). Trends between faces are barely tested. No measured case had a halogen, a precursor or a large ligand, or was on Mo or a compound."], "members": [{"member": "HfSi(210)", "rev-vdW-DF2": -0.42, "r²SCAN+rVV10": -0.3, "optB88-vdW": -0.42, "RPBE": -0.31}, {"member": "PtSi(011)", "note": "cyclo[C(CH3)(SiCl)CHCHCHCH]* moves an atom of the slab by 0.77 Å, so it doesn't simply lie on the face as that was cut.", "rev-vdW-DF2": 0.03, "r²SCAN+rVV10": 0.06, "optB88-vdW": 0.12, "RPBE": -0.13}, {"member": "ScSi(010)", "rev-vdW-DF2": -2.97, "r²SCAN+rVV10": -3.11, "optB88-vdW": -3.02, "RPBE": -3.15}, {"member": "ZrSi₂(021)", "rev-vdW-DF2": -0.81, "r²SCAN+rVV10": -0.92, "optB88-vdW": -0.79, "RPBE": -0.99}], "agreement": {"margin": 0.05, "all methods but RPBE": {"on_each_member's_sign": {"agree": 3, "disagree": 0, "too_close_to_tell": 1}, "on_each_pair's_order": {"agree": 6, "disagree": 0}}, "all methods": {"on_each_member's_sign": {"agree": 3, "disagree": 1}, "on_each_pair's_order": {"agree": 6, "disagree": 0}}, "r²SCAN+rVV10 against rev-vdW-DF2": {"on_each_member's_sign": {"agree": 3, "disagree": 0, "too_close_to_tell": 1}, "on_each_pair's_order": {"agree": 6, "disagree": 0}, "mean_difference": -0.025, "mean_absolute_difference_as_percent_of_the_mean_size": 9.5, "mean_absolute_difference_in_changes_between_members_as_percent_of_their_mean_size": 9.8}, "optB88-vdW against rev-vdW-DF2": {"on_each_member's_sign": {"agree": 3, "disagree": 0, "too_close_to_tell": 1}, "on_each_pair's_order": {"agree": 6, "disagree": 0}, "mean_difference": 0.015, "mean_absolute_difference_as_percent_of_the_mean_size": 3.8, "mean_absolute_difference_in_changes_between_members_as_percent_of_their_mean_size": 4.7}, "RPBE against rev-vdW-DF2": {"on_each_member's_sign": {"agree": 3, "disagree": 0, "too_close_to_tell": 1}, "on_each_pair's_order": {"agree": 6, "disagree": 0}, "mean_difference": -0.102, "mean_absolute_difference_as_percent_of_the_mean_size": 14.9, "mean_absolute_difference_in_changes_between_members_as_percent_of_their_mean_size": 9.5}}}, {"quantity": "the barrier, as the rise from the reactants to the highest of them, the top and the products, in eV", "methods_and_checks": ["Plane-wave PAW DFT. rev-vdW-DF2 made the structures and vibrations, from starts that learned potentials proposed, and r²SCAN+rVV10, optB88-vdW and RPBE are single points on those structures. optB88-vdW is close kin to rev-vdW-DF2, so their agreement shows little, and RPBE has no dispersion, so it binds large fragments too weakly. A star marks what is adsorbed. Each fragment is alone in its cell on a clean face, where a film that grows is crowded and rough. Energies are electronic, with no zero-point energy unless they say so. Against 15 barriers of small molecules on Ru, Rh, Ir and NiAl, derived from measurements (three are those of functionals that match molecular beams, one of them RPBE), the mean absolute error was 0.41 eV (46% of the mean size) in rev-vdW-DF2, 0.50 (55%) in r²SCAN+rVV10, 0.35 (39%) in optB88-vdW and 0.16 (18%) in RPBE. On average rev-vdW-DF2 put the 7 from the gas 0.56 eV (77%) too low, the 5 splittings on the surface 0.29 eV (31%) too low and the 3 recombinations 0.28 eV (22%) too high. In rev-vdW-DF2, 29 differences between them of over 0.2 eV (0.87 on average) were 58% off, and 86% had the right sign. So rev-vdW-DF2 missed our pass mark (0.2 eV and 25%, with differences under 50% off and 85% right in sign). RPBE met it. Trends between faces are barely tested. No measured case had a halogen, a precursor or a large ligand, or was on Mo or a silicide."]}]}